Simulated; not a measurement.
{"formula": "Cu2PdAlSe4", "space_group": "I-42m", "property": "optical response and colour of a metal", "method": {"name": "r²SCAN", "program": "dft", "known_error": "In our tests on 21 metals, its reflectance near 633 nm missed the measured one by 4 percentage points in the median, but by 19 to 28 in copper, TiN and AuAl₂, and in an earlier test by 38 in VN."}, "notes": ["The spectrum is that of independent particles, without local fields or spin–orbit coupling. The free electrons' damping isn't calculated, but taken as 0.1 eV. The transitions between bands are smeared by 0.1 eV, and their lifetimes, which would smooth peaks and dips, are left out.", "A reflectance is a flat surface's at normal incidence, and the colour is that of its mirror reflection in daylight. They and ε are means over polarisations. The film is free-standing and has that mean ε, and the sunlight is AM1.5G. The sphere is far smaller than the wavelength, and a value for a range is a mean over photon energy. The dip is the lowest clear local minimum from 390 to 750 nm, and its place is only rough.", "r²SCAN puts the filled d bands of Cu too high, so any transitions from them begin too low, in a true metal by some tenths of an eV.", "The lowest plasmon is taken as the first energy at which ε₁ rises through zero with an ε₂ under 2, or under 5 if that zero is sharp. The strongest peak of energy loss can lie far higher."], "caution": "Some of these results are doubtful; see the notes after them.", "values": {"unscreened_plasma_energy_of_free_electrons_eV": 2.98, "least_unscreened_plasma_energy_over_polarisations_eV": 2.78, "polarisation_of_plasmon_and_onset": "none, as they are those of the mean ε", "lowest_plasmon_eV": 2.2, "interband_onset_eV": null, "width_of_clear_window_above_plasmon_eV": 0.05, "reflectance_percent": {"450 nm": 7, "550 nm": 10, "633 nm": 60, "650 nm": 62}, "permittivity_at_633_nm": {"ε1": -2.7, "ε2": 1.9}, "dip_in_reflectance": {"wavelength_nm": 530, "reflectance_percent": 6}, "interband_ε2": {"0.5 eV": 63, "0.75 eV": 24, "1 eV": 15, "1.25 eV": 10, "1.5 eV": 6.4, "2 eV": 1.5, "3 eV": 0.46, "5 eV": 8.0}, "plasmonic_quality_−ε1/ε2_at_633_nm": 1.4, "colour_CIELAB": {"L*": 55, "a*": 45, "b*": 39, "C*": 60}, "sunlight_absorbed_by_an_opaque_piece_percent": 49, "daylight_through_a_10_nm_film_percent": 87, "width_of_hyperbolic_range_eV": 0.0, "absorption_of_a_small_sphere_in_water_um2_per_um3": {"400 to 700 nm": 28, "700 to 1350 nm": 15}, "mean_interband_ε2_from_800_to_2500_nm": 19}, "structure": {"cell": {"a": 5.605, "c": 10.981}, "sites": [["Cu", "4d", 0, 0.5, 0.25], ["Pd", "2a", 0, 0, 0], ["Al", "2b", 0, 0, 0.5], ["Se", "8i", 0.2437, 0.2437, 0.3703]], "relaxed_in": "r²SCAN", "starting_structure": "a calculated one from the Alexandria database"}, "ground_state": {"method": "r²SCAN", "program": "dft", "energy_above_hull_meV_per_atom": 109, "magnetic_order": "none"}, "notes_on_the_results": {"notes": ["The free electrons' plasma energy is 2.98 eV (3.1 across c and 2.8 along c). With the transitions between bands, the lowest plasmon lies at 2.20 eV, where the mean ε₁ rises through zero and ε₂, with the free electrons' part, is 1.0. By axis, the lowest plasmons are: 2.22 eV across c and 2.17 eV along c.", "Up to 8 eV, the mean ε₂ of the transitions between bands has local peaks of 1.5 at 2.6 eV and 8.3 at 5.1 eV. It is already over 1 at 0.3 eV, the lowest energy that is looked at, so no onset is given. But it falls under 1 higher up. Counting only energies below 5 eV, it stays there longest from 2.86 eV, and that stretch ends at 3.55 eV. It stays under 1 from the plasmon up to 2.25 eV, which is a clear window of 0.05 eV, less than the transitions are smeared by.", "At 633 nm, by axis, ε is −2.9 + 1.6i across c and −2.4 + 2.4i along c. Depending on the polarisation, it reflects 65% across c and 51% along c, a contrast of 13 points by the unrounded values.", "Between 0.5 and 5 eV, a small sphere of it in water absorbs with its most prominent peak at 1.94 eV, where its cross-section for each volume is 99 μm² per μm³ and ε is −3.1 + 1.7i for the polarisation that absorbs most. The sphere's plasmon needs ε₁ near −3.5 and a small ε₂."]}, "run_times": {"this_property": ["r²SCAN single point with independent-particle optics (8 atoms, 392 k-points, 196-point k-mesh for the optics, 118 bands, k·p interpolation between the k-points): 87 s on 4 vCPUs (Intel Xeon)."]}}